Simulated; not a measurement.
{"formula": "CsCr(PO4)2", "space_group": "P-3", "property": "band gap", "method": {"name": "HSE06, without phonons or spin–orbit coupling", "program": "dft", "known_error": "In our tests HSE06 and r²SCAN disagreed on which magnets are half-metals, as on Co₂MnSi and Co₂FeSi, and we have no test of one spin's gap against measurement."}, "notes": ["HSE06 exaggerates a metal's splitting of the spins, and can make a half-metal of one that really has no such gap, or no moments.", "The calculation keeps the crystal's symmetry, so it could miss a gap that needs orbitals or charges to order, or atoms to pair.", "The remaining notes are on the crystal's structure and ground state.", "r²SCAN+U can choose the wrong magnetic order, or give one to a crystal that really has none."], "caution": "The crystal's structure or ground state is in some doubt; see the notes after the results.", "values": {"band_gap_eV": 0.0, "gap_of_one_spin_eV": 3.92, "sizes_of_the_largest_moments_within_atomic_spheres_μB": {"Cr": 1.59}}, "structure": {"cell": {"a": 4.82, "c": 9.039}, "sites": [["Cs", "1a", 0, 0, 0], ["Cr", "1b", 0, 0, 0.5], ["P", "2d", "1/3", "2/3", 0.3207], ["O", "2d", "1/3", "2/3", 0.1552], ["O", "6g", 0.0613, 0.3436, 0.381]], "relaxed_in": "r²SCAN+U (U = 1 eV on Cr)", "starting_structure": "a calculated one from the Alexandria database"}, "ground_state": {"method": "r²SCAN+U", "program": "dft", "energy_above_hull_meV_per_atom": 100, "band_gap_eV": 0.0, "magnetic_order": "ferromagnetic", "kind_of_order_is_decided_in_this_method": false}, "notes_on_the_results": {"notes": ["It is a half-metal in HSE06: the minority spin has a gap of 3.92 eV, with the Fermi level about 0.9 eV above the gap's lower edge.", "In r²SCAN+U it is a half-metal too.", "The remaining notes are on the crystal's structure and ground state.", "The magnetic order is undecided, since the lowest states are too close to rank with confidence.", "The crystal comes out as a metal with its U, which suits insulators: a U favours moments, and an order of charges or orbitals that would open a gap can be missed."]}, "run_times": {"this_property": ["HSE06 single point with band energies, 2 runs (12 atoms, 96 k-points, bands at 4 k-points, spin-polarised): 72 to 91 s each on 16 vCPUs (Intel Xeon).", "PBEsol+U single point, 6 runs (12 atoms, 18 k-points, spin-polarised): 8 to 14 s each on 4 vCPUs (Intel Xeon), summing to 70 s.", "PBEsol+U search for the lowest filling of the orbitals (12 atoms, 18 k-points, spin-polarised, light settings): 12 s on 4 vCPUs (Intel Xeon).", "Together these used 49 vCPU-minutes."]}}